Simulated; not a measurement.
{"fragment": "cyclo[C(CHC)CH(O)CHCHCH]", "formula": "C7H5O", "face": "Rh(100)", "about": "Part of a network of reactions for the thermal atomic layer deposition of Rh on itself. The slab was cut from the crystal at rev-vdW-DF2's lattice (a = 3.811 Å), and is 7.6 Å thick, with its lowest 60% of atoms held. In rev-vdW-DF2 its surface energy is 14% above that of the lowest face that was tried, (111). In rev-vdW-DF2's tests of this slab with Cl, CO and an adatom, a finer k-mesh than the energies' moved an energy of adsorption by up to 0.01 eV (0.6%), a wider cell (where the site was the same) by 0.007 eV (0.4%), and more held layers by 0.02 eV (1.1%), where the percentages are of those energies' mean size.", "method": "Plane-wave PAW DFT. rev-vdW-DF2 made the structures and vibrations, from starts that learned potentials proposed, and r²SCAN+rVV10, optB88-vdW and RPBE are single points on those structures. optB88-vdW is close kin to rev-vdW-DF2, so their agreement shows little, and RPBE has no dispersion, so it binds large fragments too weakly. A star marks what is adsorbed. Each fragment is alone in its cell on a clean face, where a film that grows is crowded and rough. Energies are electronic, with no zero-point energy unless they say so. The slab is Rh80, with its lowest 48 atoms held, in a cell of 1.16 nm² by 25 Å, with a dipole correction. Its k-mesh is 2×2 shifted for structures and 3×3 for energies, which are extrapolated from a Gaussian smearing of 0.2 eV. Each energy had a search for lower electronic states. rev-vdW-DF2's also tested for a magnet, and the other methods have spin only where it found one. Free molecules and solids were relaxed in rev-vdW-DF2 too, in cells and meshes of their own, and each method has one cutoff for them and the slab. Atoms count as bonded within 1.22 times the sum of their covalent radii plus 0.1 Å, and hollows of different stacking aren't told apart. Wavenumbers are with the slab held still, so by the reduced mass the stretch of a bond to one of its atoms is too low, by up to about half where that atom is much the lighter.", "search": "The learned potential PET-MAD relaxed 112 starts, which were made by docking it at random sites. It then tried 96 changes to the lowest. Another learned potential relaxed 144 more starts. DFT relaxed 5 of the proposed structures.", "known_errors": ["Against 9 binding energies of H, O and small molecules on Ru, Rh and Ir, derived from measurements, the mean absolute error was 0.33 eV (29% of the mean size) in rev-vdW-DF2, 0.49 (43%) in r²SCAN+rVV10, 0.33 (29%) in optB88-vdW and 0.29 (25%) in RPBE. In rev-vdW-DF2, all of them were too strong. RPBE's error is mostly that of NH₃ and two alkanes, which it binds too weakly or not at all. In rev-vdW-DF2, 7 differences between them of over 0.2 eV (0.61 on average) were 25% off, and 100% had the right sign. So rev-vdW-DF2 missed our pass mark (0.2 eV and 25%, with differences under 50% off and 85% right in sign). Trends between faces are barely tested. No measured case had a halogen, a precursor or a large ligand, or was on Mo or a compound.", "A random 75 early fragments were searched again, about three times as hard and from another seed. In rev-vdW-DF2 that found a state over 0.1 eV lower (3% of a mean formation energy) in 6 of them, by at most 0.8 eV. The larger ones among them had had about 50 to 65 starts on PET-MAD, where later ones have 112."], "first_starts_that_became_something_else_on_PET-MAD": {"cyclo[C(CHC)C(O)CHCHCH]* + H*": 29, "cyclo[C(CHC)CCHCHCH(O)]* + H*": 6, "cyclo[C(CHC)CH(O)CHCCH]* + H*": 5, "[C][CH][C]1[C][CH][CH]2[O][CH]12* + H*": 2, "others": 8}, "formation_energy_eV": {"reaction": "7 CH4(g) + H2O(g) → cyclo[C(CHC)CH(O)CHCHCH]* + 12.5 H2(g)", "rev-vdW-DF2": 6.77, "r²SCAN+rVV10": 7.37, "optB88-vdW": 6.88, "RPBE": 9.8, "range": "3.03 eV, 39% of their mean size (0.60 eV without RPBE)", "signs": "agree"}, "in_rev-vdW-DF2": {"bonded": "C to 4 Rh; C to 1 Rh (×5); O to 2 Rh", "bonds_to_the_slab_Å": {"C1–Rh(s)": [1.96, 2.0, 2.36, 2.45], "C2–Rh(s)": [2.25], "C4–Rh(s)": [2.08], "C5–Rh(s)": [2.31], "C7–Rh(s)": [2.2], "C9–Rh(s)": [2.12], "O13–Rh(s)": [2.08, 2.12]}, "own_bonds_Å": {"C1–C2": 1.42, "C2–C4": 1.46, "C4–C5": 1.43, "C5–C7": 1.46, "C7–C9": 1.44, "C4–C11": 1.53, "C9–C11": 1.53, "C11–O13": 1.42}, "bader_charge_e": -0.88, "bader_charges_e": {"C1": -0.34, "C2": -0.07, "C4": -0.08, "C5": -0.08, "C7": -0.1, "C9": -0.09, "C11": 0.53, "O13": -0.94}, "work_function_eV": {"clean": 5.37, "with_it": 4.52}, "d_band_centre_of_the_bonded_atoms_when_clean_eV": -1.69, "largest_move_of_a_slab_atom_Å": 0.24, "wavenumbers_cm-1": "100 143 194 272 278 337 354 382 415 448 476 529 550 622 662 723 748 767 787 828 891 938 966 1005 1036 1127 1164 1190 1223 1246 1275 1314 1333 1381 2836 2986 3051 3063 3084", "poses_and_their_eV_above_it_on_the_structures_mesh": [["C to 4 Rh; C to 1 Rh (×5); O to 2 Rh", 0.0], ["C to 4 Rh; C to 1 Rh (×5); O to 1 Rh", 0.18], ["C to 4 Rh; C to 2 Rh (×2); C to 1 Rh (×3); O to 2 Rh", 0.32]], "structure_Å": "C1 0.00 0.00 1.10; C2 -1.01 0.36 2.03; H3 -1.62 -0.38 2.56; C4 -1.26 1.79 2.21; C5 -2.58 2.33 2.19; H6 -3.49 1.79 2.46; C7 -2.48 3.79 2.16; H8 -3.30 4.44 2.48; C9 -1.09 4.16 2.20; H10 -0.74 5.11 2.60; C11 -0.24 2.91 2.45; H12 0.07 2.87 3.51; O13 0.94 2.85 1.67; Rh(s) 1.04 -1.30 0.08; Rh(s) 1.08 1.38 0.15; Rh(s) -1.67 -1.27 0.03; Rh(s) -1.75 1.46 0.22; Rh(s) -1.67 4.22 0.16; Rh(s) 1.06 4.16 0.05"}, "run_times": ["a search for a fragment's poses with the learned potential PET-MAD (93 atoms): 634 s on 16 vCPUs (AMD EPYC).", "relaxations with a learned potential, and not DFT (93 atoms): 20 s on one shared H100.", "rev-vdW-DF2 relaxation of a slab, 6 runs (80 to 93 atoms): 67 to 361 s each on 16 vCPUs (AMD EPYC, Intel Xeon).", "rev-vdW-DF2 single point on a slab, with a search for lower electronic states, 3 runs (80 to 93 atoms): 36 to 892 s each on 16 vCPUs (AMD EPYC, Intel Xeon).", "r²SCAN+rVV10 single point on a slab, with a search for lower electronic states, 2 runs (80 to 93 atoms): 157 to 223 s each on 16 vCPUs (AMD EPYC).", "optB88-vdW single point on a slab, with a search for lower electronic states, 2 runs (80 to 93 atoms): 129 to 217 s each on 16 vCPUs (Intel Xeon).", "RPBE single point on a slab, with a search for lower electronic states, 2 runs (80 to 93 atoms): 86 to 153 s each on 16 vCPUs (Intel Xeon).", "rev-vdW-DF2 force constants of an adsorbate by finite differences in the DFT code, 3 runs (93 atoms): 458 to 2,715 s each on 16 vCPUs (AMD EPYC, Intel Xeon)."]}